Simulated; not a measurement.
{"formula": "Cs2CaCdBi2", "space_group": "P-4m2", "property": "effective masses", "method": {"name": "r²SCAN+rVV10 without spin–orbit coupling or phonons, as the bare bands' conductivity masses, averaged over each edge's carriers at 300 K", "program": "The DFT code and BoltzTraP2 26.3.1", "known_error": "In our tests on two lead chalcogenides, of whose gaps spin–orbit coupling takes much, masses without it were about four times the measured ones or more."}, "notes": ["A carrier's mass is the harmonic mean over directions.", "The distance to the next band is the least at one k-point, among the states within 0.1 eV of the edge.", "Spin–orbit coupling splits a degenerate valence top, and can make the holes' density-of-states mass lighter.", "The remaining notes are on the crystal's structure and ground state.", "The ground state's two gaps alone don't show whether spin–orbit coupling has inverted the bands.", "Without spin–orbit coupling, the gap in r²SCAN+rVV10 of a compound of Pb, Bi or Po can be far wider than the real one, as it is in PbTe and Bi₂Te₃.", "With spin–orbit coupling a gap in r²SCAN+rVV10 is usually too narrow, unless the bands are inverted, so it needn't be nearer the real one than the gap without."], "caution": "Some of these results are doubtful; see the notes after them.", "structure": {"cell": {"a": 5.168, "c": 9.056}, "sites": [["Cs", "2g", 0, 0.5, 0.3563], ["Ca", "1a", 0, 0, 0], ["Cd", "1b", 0.5, 0.5, 0], ["Bi", "2g", 0, 0.5, 0.8044]], "relaxed_in": "r²SCAN+rVV10", "starting_structure": "a calculated one from the Open Quantum Materials Database"}, "values": {"electron_mass_mₑ": 0.12, "electron_masses_by_direction_mₑ": {"in the ab plane": 0.1, "along c": 0.24}, "electron_density_of_states_mass_mₑ": 0.13, "effective_density_of_conduction_states_at_300_K_per_cm3": 1.1e+18, "conduction_bottom_at": "Γ", "distance_to_the_next_conduction_band_eV": 1.1, "hole_mass_mₑ": 0.76, "hole_masses_by_direction_mₑ": {"in the ab plane": 0.55, "along c": 2.9}, "hole_density_of_states_mass_mₑ": 1.7, "effective_density_of_valence_states_at_300_K_per_cm3": 5.5e+19, "valence_top_at": "Z", "distance_to_the_next_valence_band_eV": 0.0}, "ground_state": {"method": "r²SCAN+rVV10", "program": "dft", "energy_above_hull_meV_per_atom": 0, "magnetic_order": "none"}, "notes_on_the_results": {"notes": ["Spin–orbit coupling, which is left out, takes much of HSE06's gap, so the real masses may be far from these, and even several times lighter.", "Two bands meet at the valence top, to within 5 meV.", "Spin–orbit coupling may invert these bands, which would make these masses false."]}, "run_times": {"this_property": ["r²SCAN+rVV10 single point with band energies (6 atoms, 100 k-points, bands at 32 k-points): 23 s on 4 vCPUs (Intel Xeon).", "r²SCAN+rVV10 single point with band energies, 5 runs (6 atoms, 100 k-points): from 8 s (bands at 255 k-points) to 23 s (bands at 320 k-points) on 16 vCPUs, summing to 76 s.", "BoltzTraP2, band interpolation and Boltzmann transport (6 atoms, 4 bands, 569 irreducible k-points): 16 s on 4 vCPUs (AMD EPYC).", "Together these used 23 vCPU-minutes."]}}